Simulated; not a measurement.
{"fragment": "Al(CH3)", "formula": "AlCH3", "covered_by": "Al*, 24 in the cell, or 17.2 a nm²", "face": "Al₃Ta(110)", "about": "Part of a network of reactions for the thermal atomic layer deposition of Al3Ta on itself. The slab was cut from the crystal at rev-vdW-DF2's lattice (a = 3.846, c = 8.550 Å), and is 8.1 Å thick, with its lowest 57% of atoms held and Al outermost. In rev-vdW-DF2 it had the lowest surface energy of 23 endings of 9 low-index faces that aren't polar, each in its smallest cell, at chemical potentials midway between those of the film's equilibria with its two neighbouring solids. In rev-vdW-DF2's tests of this slab with Cl, CO and an adatom, a finer k-mesh than the energies' moved an energy of adsorption by up to 0.01 eV (0.7%), a wider cell (where the site was the same) by 0.01 eV (0.6%), and more held layers by 0.04 eV (2.3%), where the percentages are of those energies' mean size.", "method": "Plane-wave PAW DFT in our DFT code. rev-vdW-DF2 made the structures and vibrations, from starts that learned potentials proposed, and r²SCAN+rVV10, optB88-vdW and RPBE are single points on those structures. optB88-vdW is close kin to rev-vdW-DF2, so their agreement shows little. RPBE has no dispersion, so it binds large fragments too weakly, to the slab and to each other. A star marks what is adsorbed. Energies are electronic, with no zero-point energy unless they say so. PET-MAD ran with D3 dispersion. The slab is Al66Ta18, with its lowest 48 atoms held, in a cell of 1.40 nm² by 27.5 Å, with a dipole correction. Its k-mesh is 2×2 shifted for structures and 3×3 for energies, which are extrapolated from a Gaussian smearing of 0.2 eV. Each energy had a search for lower electronic states. rev-vdW-DF2's also tested for a magnet, and the other methods have spin only where it found one. In a bond or a structure the slab's atoms are marked (s) and the layer's (l), and z is from the slab's highest atom under the layer alone. Atoms count as bonded within 1.22 times the sum of their covalent radii plus 0.1 Å, and hollows of different stacking aren't told apart. Wavenumbers are with the slab held still, so by the reduced mass the stretch of a bond to one of its atoms is too low, by up to about half where that atom is much the lighter. The layer is held still too, so the stretch of a heavy atom's bond to one of its light atoms can be several times too low. The layer serves as the surface. Its atoms stay near their places in the lowest arrangement found in which all touch the slab, and none of the slab's moves by over about 1.8 Å. Each energy is taken against that layer alone. Whatever the equation names is added to the whole layer. Whether such a layer would form, or last at a process's temperature, isn't tested here.", "the_layer_alone_in_rev-vdW-DF2": {"copies_by_their_bonds": {"Al to 1 Al": 12, "Al to 5 Al": 6, "Al to 4 Al and 1 Ta": 6}, "contacts_of_bonding_length_between_copies": {"Al–Al": 72}}, "known_errors": ["Against 9 binding energies of H, O and small molecules on Ru, Rh and Ir, derived from measurements, the mean absolute error was 0.33 eV (29% of the mean size) in rev-vdW-DF2, 0.49 (43%) in r²SCAN+rVV10, 0.33 (29%) in optB88-vdW and 0.29 (25%) in RPBE. In rev-vdW-DF2, all of them were too strong. RPBE's error is mostly that of NH₃ and two alkanes, which it binds too weakly or not at all. In rev-vdW-DF2, 7 differences between them of over 0.2 eV (0.61 on average) were 25% off, and 100% had the right sign. So rev-vdW-DF2 missed our pass mark (0.2 eV and 25%, with differences under 50% off and 85% right in sign). Trends between faces are barely tested. No measured case had a halogen, a precursor or a large ligand, or was on Mo or a compound.", "In all 26 whole reactions that were checked against tabulated enthalpies (of metal halides, carbonyls and RuO₄), all four methods put the way from the gaseous precursor to the film too far uphill, by a mean 1.6 to 1.9 eV a molecule (47% to 57% of the mean size). Their spread doesn't show this error, and how it's shared among the steps is unknown.", "That check is of clean faces. Among spectators only two values were checked, water's binding among O on Ru and CO's barrier to burning among O on Rh (with 0.44 of a layer, against the measured 0.5), and the mean absolute error was 0.18 eV (20% of the mean size) in rev-vdW-DF2, 0.33 (37%) in r²SCAN+rVV10, 0.18 (21%) in optB88-vdW and 0.27 (30%) in RPBE. These are too few for a pass.", "A lower arrangement may exist. A fragment that is no step's reactant has seldom had such a start.", "Of 161 random states and tops on covered faces, a search twice as long from another seed found one lower by over 0.1 eV for 29 (18%), by 1.12 eV at most, and only a higher one for 25. It found one for 1 of the 2 that had none.", "In 14 random cases with no spin in the narrower cells, VASP's r²SCAN+rVV10 gave the saddles' heights over their two ends within 0.008 eV of this program's on average (1.0% of their mean size), and 0.04 eV at worst."], "search": "The learned potential PET-MAD relaxed 40 starts, and then 16 changes to the lowest. Another learned potential relaxed the lowest again, with more starts. DFT relaxed 2 of the proposed structures.", "reaction": "Al(solid) + CH4(g) → Al(CH3)* + 0.5 H2(g)", "its_energy_eV": {"covered": {"rev-vdW-DF2": 0.49, "r²SCAN+rVV10": 0.45, "optB88-vdW": 0.45, "RPBE": 0.67, "range": "0.22 eV, 43% of their mean size (0.04 eV without RPBE)", "signs": "agree"}, "clean": {"rev-vdW-DF2": 0.64, "r²SCAN+rVV10": 0.68, "optB88-vdW": 0.58, "RPBE": 0.87}}, "rise_from_the_clean_face_eV": {"rev-vdW-DF2": -0.15, "r²SCAN+rVV10": -0.23, "optB88-vdW": -0.14, "RPBE": -0.21, "range": "0.09 eV, 49% of their mean size (0.09 eV without RPBE)", "signs": "agree"}, "in_rev-vdW-DF2": {"bonded": "Al to 5 Al", "bonded_on_the_clean_face": "Al to 4 Al and 1 Ta", "bonds_to_the_slab_Å": {"Al1–Al(l)": [2.72, 2.82, 2.83, 2.83, 2.84]}, "own_bonds_Å": {"Al1–C2": 1.98, "C2–H3": 1.1, "C2–H4": 1.1, "C2–H5": 1.1}, "bader_charge_e": 0.06, "bader_charges_e": {"Al1": 0.76, "C2": -0.71, "H3": 0.01, "H4": 0.01, "H5": 0.01}, "work_function_eV": {"the_layer_alone": 4.35, "with_it": 4.28}, "wavenumbers_cm-1": "31i 56 82 103 164 169 600 608 633 1154 1390 1391 2931 3009 3018", "structure_Å": "Al1 0.00 0.00 4.08; C2 -0.14 0.00 6.05; H3 0.34 -0.90 6.48; H4 0.35 0.89 6.48; H5 -1.20 0.00 6.36; Al(l) 0.02 0.00 1.37; Al(l) -1.38 2.09 2.76; Al(l) 1.42 2.06 2.78; Al(l) 1.42 -2.07 2.78; Al(l) -1.39 -2.08 2.77"}, "run_times": ["a search for a fragment's layers with the learned potential PET-MAD (114 atoms): 2,377 s on 16 vCPUs (AMD EPYC).", "anneals by molecular dynamics, and relaxations with a learned potential, and not DFT (108 atoms): 143 s on one shared H100.", "relaxations with a learned potential, and not DFT, 2 runs (108 to 113 atoms): 1 to 13 s each on one shared H100.", "rev-vdW-DF2 relaxation of a slab in our DFT code, 4 runs (108 to 113 atoms): 69 to 391 s each on 16 vCPUs (AMD EPYC, Intel Xeon).", "rev-vdW-DF2 single point on a slab in our DFT code, with a search for lower electronic states, 5 runs (108 to 113 atoms): 64 to 701 s each on 16 vCPUs (AMD EPYC, Intel Xeon).", "a search for a fragment's poses with the learned potential PET-MAD (113 atoms): 359 s on 16 vCPUs (Intel Xeon).", "r²SCAN+rVV10 single point on a slab in our DFT code, with a search for lower electronic states, 2 runs (108 to 113 atoms): 146 to 157 s each on 16 vCPUs (AMD EPYC).", "optB88-vdW single point on a slab in our DFT code, with a search for lower electronic states, 2 runs (108 to 113 atoms): 74 to 149 s each on 16 vCPUs (Intel Xeon).", "RPBE single point on a slab in our DFT code, with a search for lower electronic states, 2 runs (108 to 113 atoms): 90 to 95 s each on 16 vCPUs (Intel Xeon).", "rev-vdW-DF2 force constants of an adsorbate by finite differences in our DFT code (113 atoms): 1,146 s on 16 vCPUs (Intel Xeon)."]}